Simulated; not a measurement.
{"formula": "Ca2Ni4GeSb3", "space_group": "P-4m2", "property": "Mössbauer parameters", "of": {"nucleus": "121Sb"}, "method": {"name": "r²SCAN", "program": "dft", "known_error": "In our tests its isomer shifts missed 16 measured ones by 0.5 mm/s on average, and its quadrupole couplings missed 83 measured ones of various elements, three of them Sb's, by 10% in the median."}, "notes": ["The parameters are for atoms at rest. Velocities are for the γ ray of 37.13 keV. The coupling is eQVzz, for the ground level's tabulated quadrupole moment Q of −543 mb (Stone, IAEA, INDC(NDS)-0833, 2021). A site's number counts its element's sites in the structure's order.", "The isomer shift is against InSb, from the density at the nucleus by a straight line that is fitted to the measured shifts of 16 sites. In our tests that line put InSb itself at +0.47 mm/s, and not at zero. How well it ranks similar crystals hasn't been tested.", "Spin–orbit coupling is left out, which can move the gradients at and beside Sb. In our tests it moved some heavy elements' by next to nothing, and Bi's in Bi₂Se₃ by over half.", "Where the asymmetry is near 1, the signs and Vzz's axis say little."], "caution": "Some of these results are doubtful; see the notes after them.", "structure": {"cell": {"a": 4.296, "c": 10.141}, "sites": [["Ca", "2g", 0, 0.5, 0.2496], ["Ni", "1a", 0, 0, 0], ["Ni", "1b", 0.5, 0.5, 0], ["Ni", "2g", 0, 0.5, 0.621], ["Ge", "1c", 0.5, 0.5, 0.5], ["Sb", "1d", 0, 0, 0.5], ["Sb", "2g", 0, 0.5, 0.8677]], "relaxed_in": "r²SCAN", "starting_structure": "a calculated one from the Alexandria database"}, "values": {"sites": {"Sb1": {"isomer_shift_mm_per_s": 1.27, "quadrupole_coupling_mm_per_s": 7.22, "Vzz_1e21_V_per_m2": -16.5, "asymmetry": 0, "Vzz_axis": "along c"}, "Sb2": {"isomer_shift_mm_per_s": 2.04, "quadrupole_coupling_mm_per_s": 0.38, "Vzz_1e21_V_per_m2": -0.87, "asymmetry": 0.81, "Vzz_axis": "at right angles to c"}}, "mean_isomer_shift_mm_per_s": 1.78}, "ground_state": {"method": "r²SCAN", "program": "dft", "energy_above_hull_meV_per_atom": 43, "magnetic_order": "none"}, "notes_on_the_results": {"notes": ["At Sb2, a coarser mesh of k-points changes the quadrupole coupling by 0.05 mm/s.", "By Löwdin's projections, Sb1's valence shell holds 1.56 s and 3.55 p electrons, of which the p orbital along the axis of Vzz holds 1.35 electrons, and the two across it 1.10 each on average; Sb2's valence shell holds 1.58 s and 3.87 p electrons, of which the p orbital along the axis of Vzz holds 1.31 electrons, and the two across it 1.28 each on average. These counts move charge from anions to cations, so they compare only between sites with like neighbours, and to about 0.03 electron. In our tests such counts followed large changes of a gradient, but not always those of about 10%. In a few test crystals an s electron was worth about −19 mm/s of shift, and a p electron +1."]}, "run_times": {"this_property": ["r²SCAN single point with electric field gradients (10 atoms, 2,250 k-points): 41 s on 16 vCPUs (AMD EPYC).", "r²SCAN single point with electric field gradients (10 atoms, 968 k-points): 73 s on 4 vCPUs (AMD EPYC).", "r²SCAN single point (10 atoms, 486 k-points): 56 s on 4 vCPUs (AMD EPYC).", "Together these used 20 vCPU-minutes."]}}